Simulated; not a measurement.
{"reaction": "[Y(H₂O)₈]³⁺ + NH₃ ⇌ [Y(NH₃)(H₂O)₇]³⁺ + H₂O", "what": "Binding of NH₃, to give Y(III) with 1 × ammonia, at a net charge of +3", "ligand": {"name": "ammonia", "as_a_neutral_molecule": "NH₃", "SMILES_without_its_movable_protons,_and_with_its_donors_numbered": "[NH3:1]"}, "about": "An equilibrium in water at 25 °C and infinite dilution, of the sort that decides what wet etches, cleans and polishes dissolve and keep in solution. A complex here has one central atom, and is given in its lowest form found, with whatever number of bound waters that has. Ions and ligands are crossed to fill series, so many of these species would really precipitate, polymerise or react further, or form too slowly to be seen, and none of that is considered.", "series": ["Binding of NH₃, to give M(III) with 1 × ammonia, at a net charge of +3", "Binding of L, with a charge of 0, to give Y(III) with 1 × L, at a net charge of +3", "Binding of NH₃, to give Y(III) with n × ammonia, at a net charge of +3"], "method": {"solvent": "There are two models of the water, both inside a continuum. The fuller one gives each solute 12 explicit outer waters, beyond any that are bound to its centre. The other has no outer waters. The continuum has no hydrogen bonds, and hydrates small or highly charged ions too weakly, so without outer waters a reaction that neutralises charge is often too favourable by many powers of ten.", "structures": "The learned potential OrbMol-v2, with a cheap continuum and corrections from DFT, searched the number of bound waters, the donors, the protons' places, the shape and the conformation. The lowest forms were then relaxed in B3LYP-D4 by PySCF, in C-PCM water with SMD's radii, with def2-SVP on H to F, def2-TZVP on heavier atoms (less the main groups' f functions), and diffuse functions on N, chalcogens and halogens. They were ranked by their free energy in ωB97M-V, the main method, less 8 kJ/mol for each bound water, which is our estimate of its gain from outer waters. The lowest was given outer waters, as were any close second and any likely form with one or two more bound waters, which may last only among outer ones. The lowest of those was then taken, by that method and the potential's vibrations, or by DFT's own where those were in doubt. It's used in every method. The model with no outer waters uses the form from which that cluster was begun, which needn't be its own lowest. Except under its clusters, a species is described below as it is with no outer waters.", "outer_waters": "The learned potential searched about 250 arrangements of the outer waters on that form, and B3LYP-D4 relaxed the whole of the likeliest cluster in which the solute keeps its protons and ligands. Its vibrations are from one-sided differences of DFT's forces, less the potential's estimate of their anharmonic error. A solute X has the chemical potential of X(H₂O)₁₂, less that of (H₂O)₁₂ at a twelfth of the liquid's concentration. One minimum so stands for the liquid's many arrangements. Bound waters may come off as it relaxes, which leaves more than 12 outer ones, and those further ones are subtracted at water's own chemical potential. The solute's conformation isn't searched again among the waters, so it may keep an inner hydrogen bond that they would really open. A free ligand, or an ion with only water's ligands, usually has the mean of two or three independent searches. Any CCSD(T) value with outer waters is ωB97M-V's, plus what CCSD(T) changes in the reaction without them, in which each proton is for this counted as H₃O⁺ less H₂O. There is none if a species has another form among the waters.", "free_energies": "All methods share the terms for nuclear motion: a rigid rotor with B3LYP-D4's unscaled harmonic vibrations, from differences of its forces, with Grimme's free-rotor entropy for modes under about 100 cm⁻¹. Small imaginary wavenumbers, which waters' nearly free turns often give, count as real. The terms include the spin's multiplicity and the symmetry number, which for a complex and its clusters is that of its donors on the nearest ideal polyhedron, halved if it's chiral and its ligand isn't. A linear complex has the whole molecule's, if that is larger. Other forms, conformers and orbital degeneracy aren't counted. Solutes are at 1 mol/L, and water is the pure liquid.", "energies": "Final energies are single points by PySCF, in the def2-TZVPD basis with density fitting, in SMD's continuum of water at 25 °C, with SMD18's radii for Br and I and at least 2 Å for each metal. Elements past Kr have def2's scalar-relativistic core potentials, and there is no other relativity, no spin–orbit coupling and no counterpoise correction. The second continuum is C-PCM, with 1.2 times the van der Waals radii (1.32 Å for H, and at least 2.4 Å for metals) and no surface tensions. The values in a vacuum are on the same structures. There most ions with two or more negative charges don't bind their last electrons, which only the basis holds in. CCSD(T) is a composite estimate of its basis limit in a vacuum, with ωB97M-V's solvation energy added: Hartree–Fock in quadruple zeta, MP2's correlation extrapolated from triple and quadruple zeta (both by PySCF), and Psi4's DLPNO-CCSD(T) less its local MP2 in triple zeta, with its normal cut-offs, but for a tight one on pairs and looser ones on triples. The bases are jun-cc-pV(n+d)Z for H, B to F and Al to Cl, cc-pwCVnZ for the d block, and aug-cc-pwCVnZ less its highest diffuse shell for the heavier p block, with core potentials from Cu on. The d block's outer cores and the heavier p block's d shells are correlated, and other cores are frozen. On 14 small reactions of ours, the local approximation was 0.014 eV (0.6% of their mean size) from canonical CCSD(T) on average, and at most 0.04 eV (3%), and bound every complex a little too weakly.", "water": "With outer waters, a water molecule's chemical potential is the step from (H₂O)₁₂ to (H₂O)₁₃, by the means of about 16 searches of each. Without them, it's that of one molecule in the continuum, at 55.34 mol/L.", "properties": "Charges, spins and Wiberg's bond orders are of ωB97M-V's orbitals in SMD, in intrinsic atomic orbitals that are built on the free atoms' Hartree–Fock orbitals. The frontier levels are that calculation's too, where the lowest empty one is often a diffuse state, and the dipole is about the centre of mass.", "tests": "Of 464 species that were searched again with twice the starts, 13 came out over 14 kJ/mol lower with outer waters, which is 2.5 powers of ten in a constant, and 13 as much higher. The largest fall was 25 kJ/mol. Of 925 searches of outer waters on ions that had several, 1 ended over 25 kJ/mol above their middle one, or the lower of two. Such a stray is left out, but wouldn't be noticed in a complex with a ligand, which nearly always has only one. In 189 reactions with no outer waters, ωB97M-V/def2-QZVPPD was 2.9 kJ/mol from the main method on average (4.2% of their free energies' mean size). In 189 reactions with no outer waters, ωB97M-V by Psi4 was 0.9 kJ/mol from the main method on average (1.3% of their free energies' mean size).", "runs": "The runs below include those on rival forms, whose warnings needn't apply to the forms that are used."}, "results": [{"model": "with 12 outer waters", "equation": "[Y(H₂O)₈]³⁺ + NH₃ ⇌ [Y(NH₃)(H₂O)₇]³⁺ + H₂O", "known_error": "Against 553 binding constants that were measured, or follow from measured constants, ωB97M-V's values with 12 outer waters were 2.5 powers of ten off on average (50% of their mean size), with a mean error of +1.8. The other methods' average misses were: PBE0-D3(BJ) 3.3, r²SCAN-D4 2.9, CCSD(T) 2.5 (on 131). Between like-charged cases that differ only in the ion or the ligand, the 2741 changes were off by 67% of their measured mean size, and 92% of the 1754 of a power of ten or more had the right sign. Within one oxidation state, the 2708 changes were off by 67% of their measured mean size, and 92% of the 1736 of a power of ten or more had the right sign. The check of ωB97M-V, whose marks were 2 powers of ten, 50% and 85%, was missed. For the 270 with a ligand that we class, like this one, as binding by one donor, the mean error was +0.3, with a standard deviation of 1.9. For the 5 with this ion, the mean error was +0.7, with a standard deviation of 1.1. For the 23 with this ligand, the mean error was +1.3, with a standard deviation of 1.1. Too few have this case's charges to give an error for those.", "scatter": "Independent searches of one solute's outer waters scatter by about 6 kJ/mol, which here is a standard deviation of about 1.4 in the value.", "log₁₀ K of binding": {"ωB97M-V": 2.2, "PBE0-D3(BJ)": 2.5, "r²SCAN-D4": 2.1, "CCSD(T)": 2.3}, "agreement": "The 4 methods agree in sign, and span 0.4, or 18% of ωB97M-V's value. They share the structures and the model of the water, whose errors aren't in that spread."}, {"model": "with no outer waters", "equation": "[Y(H₂O)₈]³⁺ + NH₃ ⇌ [Y(NH₃)(H₂O)₇]³⁺ + H₂O", "known_error": "Against 553 binding constants that were measured, or follow from measured constants, ωB97M-V's values with no outer waters were 9.3 powers of ten off on average (185% of their mean size), with a mean error of +9.3. The other methods' average misses were: PBE0-D3(BJ) 10.0, r²SCAN-D4 10.1, LC-ωPBE-D3(BJ) 10.4, CCSD(T) 9.1 (on 188). Between like-charged cases that differ only in the ion or the ligand, the 2741 changes were off by 121% of their measured mean size, and 93% of the 1754 of a power of ten or more had the right sign. Within one oxidation state, the 2708 changes were off by 120% of their measured mean size, and 93% of the 1736 of a power of ten or more had the right sign. The check of ωB97M-V, whose marks were 2 powers of ten, 50% and 85%, was missed. For the 270 with a ligand that we class, like this one, as binding by one donor, the mean error was +6.9, with a standard deviation of 5.1. For the 5 with this ion, the mean error was +8.9, with a standard deviation of 4.3. For the 23 with this ligand, the mean error was +3.0, with a standard deviation of 1.5. Too few have this case's charges to give an error for those.", "log₁₀ K of binding": {"ωB97M-V": 1.5, "PBE0-D3(BJ)": 2.1, "r²SCAN-D4": 1.6, "LC-ωPBE-D3(BJ)": 2.2, "CCSD(T)": 1.6}, "agreement": "The 5 methods agree in sign, and span 0.7, or 47% of ωB97M-V's value. They share the structures and the model of the water, whose errors aren't in that spread.", "in_another_continuum": {"ωB97M-V in C-PCM": 1.4}}], "free_energy's_parts_kJ_per_mol": {"ωB97M-V energy in a vacuum": -25.0, "ωB97M-V SMD solvation": 5.0, "B3LYP-D4 nuclear motion, with spin and symmetry": 11.5, "total with no outer waters": -8.5, "ωB97M-V change to the model with outer waters": -4.1, "total with 12 outer waters": -12.6}, "species": [{"species": "[Y(H₂O)₈]³⁺", "spin": "singlet", "coordination_number": 8, "shape": "square antiprismatic", "bonds_to_the_centre": [{"donor": "H₂O", "B3LYP-D4_lengths_Å": [2.389, 2.391, 2.397, 2.399, 2.399, 2.401, 2.405, 2.406], "ωB97M-V_bond_orders": [0.32, 0.32, 0.32, 0.32, 0.32, 0.32, 0.31, 0.31]}], "ωB97M-V_charges_e": {"Y": 1.52, "H₂O, on average": 0.18}, "most_positive_proton": {"on": "O", "ωB97M-V_charge_e": 0.436, "B3LYP-D4_bond_length_Å": 0.971}, "ωB97M-V_levels_eV": {"highest filled": -12.444, "lowest empty": 0.208}, "ωB97M-V_dipole_D": 4.04, "ωB97M-V_SMD_solvation_energy_kJ_per_mol": -1834.4, "CCSD_T1_diagnostic": 0.0097, "B3LYP-D4_zero_point_energy_kJ_per_mol": 503.0, "symmetry_number": 8, "searched": {"relaxations by the learned potential": 264, "constitutions ranked by DFT": 12, "forms that DFT began to relax": 6}, "other_forms": [{"form": "[Y(H₂O)₉]³⁺", "spin": "singlet", "shape": "tricapped trigonal prismatic", "donors": {"H₂O": 9}, "free_energy_above_it_with_no_outer_waters_kJ_per_mol": {"ωB97M-V": 13.3, "PBE0-D3(BJ)": 19.5, "r²SCAN-D4": 11.7, "LC-ωPBE-D3(BJ)": 20.9}}], "forms_compared_with_outer_waters": {"about": "Each is from its own search, and as DFT left it. Their free energies are by ωB97M-V and the learned potential's vibrations, and are unsure by about 10 kJ/mol. ", "forms": [{"form": "[Y(H₂O)₈]³⁺", "spin": "singlet", "shape": "square antiprismatic", "donors": {"H₂O": 8}, "free_energy_kJ_per_mol": 0}, {"form": "[Y(H₂O)₉]³⁺", "spin": "singlet", "shape": "tricapped trigonal prismatic", "donors": {"H₂O": 9}, "free_energy_kJ_per_mol": 8}]}, "its_clusters_with_outer_waters": [{"hydrogen_bonds_given_to_the_outer_waters": 13, "hydrogen_bonds_taken_from_them": 3, "ωB97M-V_charge_on_them_e": 0.74, "B3LYP-D4_bonds_to_the_centre_Å": {"H₂O": [2.378, 2.38, 2.394, 2.396, 2.405, 2.412, 2.413, 2.464]}, "ωB97M-V_chemical_potential_less_that_with_no_outer_waters_kJ_per_mol": -17.4}, {"hydrogen_bonds_given_to_the_outer_waters": 15, "hydrogen_bonds_taken_from_them": 4, "ωB97M-V_charge_on_them_e": 0.79, "B3LYP-D4_bonds_to_the_centre_Å": {"H₂O": [2.383, 2.395, 2.408, 2.412, 2.413, 2.431, 2.438, 2.44]}, "ωB97M-V_chemical_potential_less_that_with_no_outer_waters_kJ_per_mol": -18.0}]}, {"species": "NH₃", "spin": "singlet", "most_positive_proton": {"on": "N", "ωB97M-V_charge_e": 0.304, "B3LYP-D4_bond_length_Å": 1.023}, "ωB97M-V_most_negative_donor's_charge_e": -0.91, "ωB97M-V_levels_eV": {"highest filled": -10.225, "lowest empty": 1.528}, "ωB97M-V_dipole_D": 2.06, "ωB97M-V_SMD_solvation_energy_kJ_per_mol": -13.8, "CCSD_T1_diagnostic": 0.0081, "B3LYP-D4_zero_point_energy_kJ_per_mol": 88.7, "symmetry_number": 3, "searched": {"relaxations by the learned potential": 88, "constitutions ranked by DFT": 1, "forms that DFT began to relax": 1}, "its_clusters_with_outer_waters": [{"hydrogen_bonds_given_to_the_outer_waters": 0, "hydrogen_bonds_taken_from_them": 1, "ωB97M-V_charge_on_them_e": -0.11, "ωB97M-V_chemical_potential_less_that_with_no_outer_waters_kJ_per_mol": 13.4}, {"hydrogen_bonds_given_to_the_outer_waters": 0, "hydrogen_bonds_taken_from_them": 1, "ωB97M-V_charge_on_them_e": -0.12, "ωB97M-V_chemical_potential_less_that_with_no_outer_waters_kJ_per_mol": 7.4}, {"hydrogen_bonds_given_to_the_outer_waters": 1, "hydrogen_bonds_taken_from_them": 1, "ωB97M-V_charge_on_them_e": -0.1, "ωB97M-V_chemical_potential_less_that_with_no_outer_waters_kJ_per_mol": 12.0}]}, {"species": "[Y(NH₃)(H₂O)₇]³⁺", "spin": "singlet", "coordination_number": 8, "shape": "square antiprismatic", "bonds_to_the_centre": [{"donor": "NH₃", "B3LYP-D4_lengths_Å": [2.473], "ωB97M-V_bond_orders": [0.34]}, {"donor": "H₂O", "B3LYP-D4_lengths_Å": [2.394, 2.398, 2.402, 2.409, 2.41, 2.412, 2.42], "ωB97M-V_bond_orders": [0.32, 0.32, 0.32, 0.32, 0.31, 0.31, 0.31]}], "ωB97M-V_charges_e": {"Y": 1.51, "NH₃": 0.21, "H₂O, on average": 0.18}, "most_positive_proton": {"on": "O", "ωB97M-V_charge_e": 0.436, "B3LYP-D4_bond_length_Å": 0.971}, "ωB97M-V_levels_eV": {"highest filled": -11.892, "lowest empty": 0.228}, "ωB97M-V_dipole_D": 6.24, "ωB97M-V_SMD_solvation_energy_kJ_per_mol": -1812.4, "CCSD_T1_diagnostic": 0.0095, "B3LYP-D4_zero_point_energy_kJ_per_mol": 540.9, "symmetry_number": 1, "searched": {"relaxations by the learned potential": 264, "constitutions ranked by DFT": 10, "forms that DFT began to relax": 6}, "other_forms": [{"form": "[Y(NH₃)(H₂O)₈]³⁺", "spin": "singlet", "shape": "tricapped trigonal prismatic", "donors": {"NH₃": 1, "H₂O": 8}, "free_energy_above_it_with_no_outer_waters_kJ_per_mol": {"ωB97M-V": 16.0, "PBE0-D3(BJ)": 22.3, "r²SCAN-D4": 15.1, "LC-ωPBE-D3(BJ)": 23.4}}, {"form": "[Y(NH₃)(H₂O)₆]³⁺", "spin": "singlet", "shape": "capped trigonal prismatic", "donors": {"NH₃": 1, "H₂O": 6}, "free_energy_above_it_with_no_outer_waters_kJ_per_mol": {"ωB97M-V": 11.6, "PBE0-D3(BJ)": 6.4, "r²SCAN-D4": 13.3, "LC-ωPBE-D3(BJ)": 5.6}}], "B3LYP-D4_harmonic_wavenumbers_cm⁻¹": "59i 12i 46 76 84 92 105 111 115 128 132 138 142 150 150 156 158 168 175 182 189 248 249 253 256 269 271 282 285 294 298 303 312 322 325 332 459 476 484 491 498 509 517 525 537 1190 1568 1570 1576 1576 1583 1586 1588 1592 1594 3448 3558 3562 3750 3751 3753 3753 3754 3755 3757 3826 3826 3828 3829 3833 3834 3834", "B3LYP-D4_atoms_Å": "Y 0.000 0.000 0.000; N -0.125 0.731 -2.360; H -0.927 1.348 -2.514; H 0.701 1.257 -2.659; H -0.227 -0.045 -3.019; O 0.306 2.391 -0.009; O -0.655 -1.757 1.529; O -2.109 -0.759 -0.883; O -1.714 0.986 1.357; O 0.601 -2.056 -1.068; O 1.330 0.317 1.975; O 2.302 0.235 -0.682; H 0.939 0.106 2.837; H 0.201 2.878 0.825; H -1.439 1.572 2.080; H 0.022 -2.830 -0.975; H -0.795 -1.541 2.465; H 2.989 0.012 -0.033; H -2.130 -1.268 -1.710; H -2.669 -1.251 -0.262; H -2.393 0.404 1.734; H 2.602 -0.145 -1.523; H 1.137 2.712 -0.395; H -0.151 -2.586 1.520; H 1.510 -2.388 -0.984; H 1.799 1.159 2.092", "forms_compared_with_outer_waters": {"about": "Each is from its own search, and as DFT left it. Their free energies are by ωB97M-V and the learned potential's vibrations, and are unsure by about 10 kJ/mol. ", "forms": [{"form": "[Y(NH₃)(H₂O)₇]³⁺", "spin": "singlet", "shape": "square antiprismatic", "donors": {"NH₃": 1, "H₂O": 7}, "free_energy_kJ_per_mol": 0}, {"form": "[Y(NH₃)(H₂O)₈]³⁺", "spin": "singlet", "shape": "capped square antiprismatic", "donors": {"NH₃": 1, "H₂O": 8}, "free_energy_kJ_per_mol": 15}]}, "its_clusters_with_outer_waters": [{"hydrogen_bonds_given_to_the_outer_waters": 13, "hydrogen_bonds_taken_from_them": 4, "ωB97M-V_charge_on_them_e": 0.68, "B3LYP-D4_bonds_to_the_centre_Å": {"NH₃": [2.485], "H₂O": [2.391, 2.417, 2.418, 2.426, 2.434, 2.436, 2.457]}, "ωB97M-V_chemical_potential_less_that_with_no_outer_waters_kJ_per_mol": -19.9}], "the_first_cluster's_B3LYP-D4_atoms_Å": "Y 0.000 0.000 0.000; N -0.514 0.315 -2.411; H -1.390 0.833 -2.518; H 0.199 0.848 -2.914; H -0.631 -0.566 -2.916; O -0.180 2.366 -0.467; O -0.115 -1.700 1.714; O -2.047 -1.233 -0.471; O -1.684 0.929 1.419; O 0.823 -1.998 -1.103; O 1.337 0.808 1.866; O 2.240 0.496 -0.877; H 0.942 0.571 2.738; H -0.475 2.910 0.298; H -1.476 1.837 1.730; H 0.152 -2.719 -1.123; H 0.074 -1.391 2.629; H 2.911 0.121 -0.259; H -1.884 -2.203 -0.531; H -2.722 -1.128 0.217; H -2.041 0.463 2.220; H 2.408 0.063 -1.753; H 0.663 2.783 -0.754; H 0.265 -2.608 1.622; H 1.615 -2.392 -0.655; H 1.578 1.768 1.910; O 0.775 -4.233 1.323; H 0.901 -4.823 2.081; H 1.674 -3.997 0.994; O -0.796 3.511 1.961; H -1.234 4.372 2.046; H 0.167 3.667 2.093; O -2.558 -0.265 3.686; H -3.337 0.087 4.179; H -2.788 -1.171 3.373; O 1.950 3.454 1.861; H 2.670 3.790 2.415; H 2.249 3.538 0.925; O 2.412 3.216 -0.828; H 2.571 2.251 -0.957; H 2.893 3.680 -1.530; O -1.137 -3.841 -0.644; H -0.583 -4.202 0.083; H -1.387 -4.590 -1.205; O 2.963 -3.030 0.233; H 3.303 -2.211 0.670; H 3.700 -3.393 -0.279; O 2.330 -0.943 -3.192; H 1.748 -1.534 -2.667; H 3.134 -1.459 -3.359; O 3.606 -0.590 1.251; H 2.869 -0.108 1.698; H 4.430 -0.280 1.656; O 0.116 -0.280 4.045; H -0.869 -0.217 4.120; H 0.455 -0.525 4.918; O -4.736 0.727 5.049; H -4.818 1.692 5.000; H -4.709 0.533 5.999; O -2.722 -2.666 2.376; H -2.584 -3.484 2.878; H -1.832 -2.419 2.046"}], "run_times": ["a search by a learned potential (OrbMol-v2, with a cheap continuum), with single points by B3LYP-D4 in C-PCM water in PySCF, 4 runs (3 to 31 atoms): 18 to 434 s each on 8 vCPUs (AMD EPYC, Intel Xeon).", "relaxation of the likeliest forms by B3LYP-D4 in C-PCM water, in PySCF, 2 runs (28 to 29 atoms): 905 to 1,188 s each on 8 vCPUs (AMD EPYC).", "a search by a learned potential (OrbMol-v2, with a cheap continuum), with single points and forces by B3LYP-D4 in C-PCM water in PySCF, 2 runs (29 to 31 atoms): 241 to 474 s each on 8 vCPUs (AMD EPYC, Intel Xeon).", "relaxation of the likeliest forms by B3LYP-D4 in C-PCM water, in PySCF, 2 runs (3 to 4 atoms): 17 to 23 s each on 4 vCPUs (AMD EPYC).", "vibrations by B3LYP-D4 in C-PCM water, in PySCF, 2 runs (3 to 4 atoms): 5 to 7 s each on 4 vCPUs (AMD EPYC).", "def2-TZVPD single points in PySCF, in four functionals in SMD water, and in ωB97M-V also in C-PCM and a vacuum, 10 runs (3 to 29 atoms): 11 to 1,297 s each on 4 vCPUs (AMD EPYC, Intel Xeon).", "vibrations by B3LYP-D4 in C-PCM water, in PySCF, 5 runs (23 to 29 atoms): 483 to 1,624 s each on 16 vCPUs (AMD EPYC).", "a search of outer waters by a learned potential (OrbMol-v2, with a cheap continuum), 9 runs (40 to 65 atoms): 514 to 1,692 s each on 32 vCPUs (AMD EPYC, Intel Xeon).", "relaxation with outer waters by B3LYP-D4 in C-PCM water, in PySCF, 9 runs (40 to 65 atoms): 252 to 1,297 s each on 16 vCPUs (AMD EPYC).", "def2-TZVPD single points in PySCF, in three functionals in SMD water, 6 runs (61 to 65 atoms): 811 to 1,363 s each on 32 vCPUs (AMD EPYC, Intel Xeon).", "vibrations with outer waters by B3LYP-D4 in C-PCM water, in PySCF, 12 runs (40 to 62 atoms): 763 to 3,155 s each on 32 vCPUs (AMD EPYC, Intel Xeon).", "def2-TZVPD single points in PySCF, in three functionals in SMD water, 3 runs (40 atoms): 663 to 699 s each on 8 vCPUs (AMD EPYC)."]}